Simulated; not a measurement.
{"formula": "RbAg(NO3)2", "space_group": "P2_1/c", "property": "lattice thermal conductivity", "of": {"temperature_K": 300}, "method": {"name": "the phonons' Boltzmann equation with three-phonon, four-phonon and isotope scattering, and wave-like tunnelling between branches, on forces from r²SCAN", "program": "The DFT code, phono3py 4.13 and FourPhonon 1.3, with our own scripts for the force constants", "known_error": "In our tests near 300 K, some in PBEsol, crystals that were too anharmonic for this method or had imaginary modes came out at 0.3 to 4 times the measured value."}, "notes": ["Wavevectors q are in the reciprocal axes of the conventional cell.", "The remaining notes are on the crystal's structure and ground state.", "r²SCAN puts Cu's and Ag's filled d levels too high, so such a compound's gap is typically 0.8 to 1.5 eV too narrow, and can close."], "caution": "Some of these results are doubtful; see the notes after them.", "structure": {"cell": {"a": 8.239, "b": 5.036, "c": 14.102, "beta": 95.58}, "sites": [["Rb", "4e", 0.2358, 0.0475, 0.4385], ["Ag", "4e", 0.3032, 0.5739, 0.2225], ["N", "4e", 0.0639, 0.1318, 0.1687], ["N", "4e", 0.4385, 0.0354, 0.1047], ["O", "4e", 0.0693, 0.519, 0.3516], ["O", "4e", 0.0889, 0.1439, 0.6317], ["O", "4e", 0.1733, 0.0305, 0.225], ["O", "4e", 0.3311, 0.5424, 0.5432], ["O", "4e", 0.4763, 0.225, 0.6124], ["O", "4e", 0.489, 0.132, 0.8382]], "relaxed_in": "r²SCAN", "starting_structure": "a measured one from the Crystallography Open Database"}, "values": {"conductivity_W_per_m_K": null}, "ground_state": {"method": "r²SCAN", "program": "dft", "energy_above_hull_meV_per_atom": 0, "magnetic_order": "none"}, "notes_on_the_results": {"notes": ["The conductivity isn't settled, since at 300 K the calculated widths of its phonons are on average 35.0% of their frequencies, counting none as over 100%, and we trust this perturbation theory only up to 8%. Without four-phonon scattering, whose calculated rates are unsure once they are so high, the mean width would be 9.8%. The fitted force constants give no imaginary phonon.", "The solution itself came to 0.51 W/(m K), as a mean over directions. That and the figures below may be far off, and count as no values. In our tests, crystals that were too anharmonic mostly came out at 0.4 to 0.9 times their measured conductivities, but CuI at 4 times. The force constants were fitted to the forces in 70 randomly displaced supercells, with Born charges found by perturbation theory with r²SCAN.", "By direction, the solution came to 0.50 W/(m K) along a, 0.58 along b and 0.40 along c, and its principal values are 0.27, 0.58 and 0.67. The lowest lies 35° from c.", "The heat capacity is 1.92 MJ/(m³ K). In displacements as large as classical thermal motion's, the cubic forces are 14% of the harmonic ones. The strongest bonds set that figure, which says little of a loosely held atom. Over all the modes, most of which carry little heat, the phonons' widths are on average 35.0% of their frequencies, and would be 9.8% without four-phonon scattering. Four-phonon collisions make 51% of the scattering of those that carry the heat.", "Half of the heat is carried by phonons below 24 cm⁻¹, and nine tenths below 58, in a spectrum that reaches 1483 and whose widest gap runs from 216 to 704. Half is carried by free paths of over 3.6 nm, in modes that hold 0.47% of the heat capacity. Half is carried by phonons that are faster than 1.5 km/s, and half by those that live longer than 2.0 ps. These medians follow whichever modes still carry the heat, so more scattering can raise them. Those figures are of the mean over directions. In the worst one, half of the heat is carried by modes that hold 0.28% of the heat capacity, and the carriers' velocities have a median component that way of 0.93 km/s, and their lifetimes a median of 2.2 ps. In the best, those are 0.21%, 1.2 km/s and 2.4 ps.", "By frequency, 30% of the heat is carried below 20 cm⁻¹, and from there, in steps of 10 cm⁻¹, the shares are 34, 17, 6, 3, 2, 1, 1 and 1%, with 5% above 100. By branch, counted from the lowest at each wavevector, the first 6 carry 22, 33, 11, 10, 6 and 1%, and the other 114 together 16%.", "These are the 8 modes with the largest shares of the heat on this mesh of 105 wavevectors, each with its number of equivalent wavevectors, its frequency, speed and lifetime, and their joint share: branch 2 at q = (0, 0, 1/3), ×2, 14 cm⁻¹, 1.8 km/s, 8.4 ps, 6.8%; branch 2 at q = (1/5, 1/7, 0), ×4, 20 cm⁻¹, 1.6 km/s, 4.4 ps, 5.7%; branch 4 at q = (0, 0, 1/3), ×2, 24 cm⁻¹, 3.0 km/s, 2.5 ps, 5.5%; branch 1 at q = (0, 1/7, 0), ×2, 16 cm⁻¹, 1.6 km/s, 5.5 ps, 4.6%; branch 3 at q = (0, 1/7, 0), ×2, 32 cm⁻¹, 2.9 km/s, 1.5 ps, 4.0%; branch 2 at q = (0, 1/7, 1/3), ×4, 21 cm⁻¹, 1.6 km/s, 2.4 ps, 3.0%; branch 1 at q = (0, 1/7, 1/3), ×4, 20 cm⁻¹, 1.5 km/s, 2.7 ps, 2.9%; branch 2 at q = (0, 1/7, 0), ×2, 18 cm⁻¹, 1.8 km/s, 3.0 ps, 2.9%. The modes nearest Γ also stand for the longer waves that the mesh misses, so their shares, and those of the lowest frequencies, depend on the mesh. The four-phonon rates are sampled at random, so the lifetime and share of a mode that is scattered mostly that way can be far off.", "It would be 26% higher without four-phonon scattering, the same with one isotope of each element, and the same by relaxation times, which treat every collision as resisting the flow. Tunnelling between modes gives 81% of it, or 0.41 W/(m K), which is left out of the shares of the heat above. Our own correction for the longest sound waves, which phono3py's mesh samples poorly, gives 4% of the conductivity. In grains of 100 nm, whose walls scatter every phonon, it is 0.50 W/(m K), or 98% as much. That includes 0.41 W/(m K) of tunnelling, which was calculated again with the walls' scattering added to the modes' widths. Of the heat in those grains, tunnelling aside, half is carried below 24 cm⁻¹ and nine tenths below 60, and the lowest three branches carry 66%. With tunnelling, the conductivity within such a grain is 0.50 W/(m K) along a, 0.58 along b and 0.39 along c. Tunnelling isn't calculated again for the mean values without four-phonon scattering and with one isotope of each element, but is held at 0.41 W/(m K).", "By the fitted force constants, the lowest optical mode at Γ is 33 cm⁻¹, moving the atoms mostly along a, with 69% of its kinetic energy on Ag, 16% on O and 11% on Rb; and the lowest mode of the waves that double the cell, at q = (0, 0, 1/2), is 17 cm⁻¹, moving the atoms mostly along a, with 37% of its kinetic energy on Ag, 29% on O and 26% on Rb. Under 40 cm⁻¹ the fit can be off by tens of cm⁻¹, and can hide a weak instability. A mode can be low because its atoms are heavy, so these shares needn't show which atom is held most loosely.", "At 300 K its phonons are strongly damped. Heat then also shifts their frequencies, which is left out, and can change the value by a third or more. The widths and the four-phonon share may be too high, and the conductivity too low, since the crystal has stiff bonds, with phonons up to 1483 cm⁻¹, and where such bonds swing, as in a molecular ion, this method can overstate four-phonon scattering.", "A separate calculation of its harmonic spectrum, by frozen waves, found no imaginary mode at its own wavevectors."]}, "run_times": {"this_property": ["Drawing of randomly displaced supercells: 4 s on 4 vCPUs (AMD EPYC).", "r²SCAN single point, 74 runs: from 6 s (120 atoms, 2 k-points) to 63 s (200 atoms, 2 k-points) on 16 vCPUs, summing to 27 min.", "r²SCAN DFPT permittivity and Born charges with their ground state (40 atoms, 30 k-points, further k-points of its own for the field's response): 23 s on 16 vCPUs (AMD EPYC).", "phono3py and FourPhonon, phonon Boltzmann transport with three-phonon scattering and randomly sampled four-phonon processes, after a fit of force constants to given forces (40 atoms, 105 three-phonon q-points): 24 min on 16 vCPUs (AMD EPYC).", "Together these used 14 vCPU-hours."]}}